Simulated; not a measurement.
{"formula": "La2TeS2", "space_group": "Immm", "property": "lattice thermal conductivity", "of": {"temperature_K": 600}, "method": {"name": "the phonons' Boltzmann equation with three-phonon, four-phonon and isotope scattering, and wave-like tunnelling between branches, on forces from r²SCAN+rVV10", "program": "The DFT code, phono3py 4.13 and FourPhonon 1.3, with our own scripts for the force constants", "known_error": "In our tests near 300 K, some in PBEsol, crystals that were too anharmonic for this method or had imaginary modes came out at 0.3 to 4 times the measured value."}, "notes": ["The crystal is taken as perfectly ordered, and any mixing of its elements on one kind of site, as in a solid solution, would usually lower the conductivity, and greatly if their masses differ widely.", "Wavevectors q are in the reciprocal axes of the conventional cell.", "The values leave out spin–orbit coupling.", "The remaining notes are on the crystal's structure and ground state.", "The gap in r²SCAN+rVV10 is typically 20 to 30% too narrow, by our tests."], "caution": "Some of these results are doubtful; see the notes after them.", "structure": {"cell": {"a": 4.492, "b": 5.508, "c": 14.428}, "sites": [["La", "4i", 0, 0, 0.1619], ["Te", "2b", 0, 0.5, 0.5], ["S", "4j", 0.5, 0, 0.286]], "relaxed_in": "r²SCAN+rVV10", "starting_structure": "a calculated one from the Alexandria database"}, "values": {"conductivity_W_per_m_K": null}, "ground_state": {"method": "r²SCAN+rVV10", "program": "dft", "energy_above_hull_meV_per_atom": 106, "magnetic_order": "none"}, "notes_on_the_results": {"notes": ["The conductivity isn't settled, since at 600 K the calculated widths of its phonons are on average 11.1% of their frequencies, and we trust this perturbation theory only up to 8%. Without four-phonon scattering, whose calculated rates are unsure once they are so high, the mean width would be 2.3%. The fitted force constants give no imaginary phonon.", "The solution itself came to 1.34 W/(m K), as a mean over directions. That and the figures below may be far off, and count as no values. In our tests, crystals that were too anharmonic mostly came out at 0.4 to 0.9 times their measured conductivities, but CuI at 4 times. The force constants were fitted to the forces in 138 randomly displaced supercells, with Born charges found by perturbation theory with r²SCAN.", "By direction, the solution came to 1.65 W/(m K) along a, 1.47 along b and 0.91 along c.", "The heat capacity is 1.15 MJ/(m³ K). In displacements as large as classical thermal motion's, the cubic forces are 26% of the harmonic ones. The strongest bonds set that figure, which says little of a loosely held atom. Over all the modes, most of which carry little heat, the phonons' widths are on average 11.1% of their frequencies, and would be 2.3% without four-phonon scattering. Four-phonon collisions make 36% of the scattering of those that carry the heat.", "Half of the heat is carried by phonons below 63 cm⁻¹, and nine tenths below 223, in a spectrum that reaches 325. Half is carried by free paths of over 5.5 nm, in modes that hold 7.0% of the heat capacity. Half is carried by phonons that are faster than 2.0 km/s, and half by those that live longer than 2.7 ps. These medians follow whichever modes still carry the heat, so more scattering can raise them.", "By frequency, in steps of 50 cm⁻¹ from zero, the shares of the heat are 35, 39, 9, 2, 6 and 8%. By branch, counted from the lowest at each wavevector, the first 6 carry 4, 31, 19, 13, 8 and 4%, and the other 9 together 21%.", "These are the 8 modes with the largest shares of the heat on this mesh of 2,550 wavevectors, each with its number of equivalent wavevectors, its frequency, speed and lifetime, and their joint share: branch 2 at q = (1/17, 0, 1/5), ×4, 14 cm⁻¹, 2.1 km/s, 190 ps, 3.9%; branch 2 at q = (0, 1/15, 0), ×2, 8 cm⁻¹, 2.1 km/s, 330 ps, 3.5%; branch 3 at q = (0, 0, 1/5), ×2, 18 cm⁻¹, 3.8 km/s, 33 ps, 1.4%; branch 1 at q = (1/17, 0, 0), ×2, 9 cm⁻¹, 2.0 km/s, 130 ps, 1.4%; branch 2 at q = (1/17, 1/15, 0), ×4, 14 cm⁻¹, 2.0 km/s, 63 ps, 1.2%; branch 1 at q = (1/17, 0, 1/5), ×4, 10 cm⁻¹, 1.8 km/s, 66 ps, 1.1%; branch 2 at q = (0, 1/15, 1/5), ×4, 15 cm⁻¹, 2.5 km/s, 21 ps, 0.6%; branch 1 at q = (0, 1/15, 0), ×2, 4 cm⁻¹, 1.00 km/s, 230 ps, 0.6%. The modes nearest Γ also stand for the longer waves that the mesh misses, so their shares, and those of the lowest frequencies, depend on the mesh. The four-phonon rates are sampled at random, so the lifetime and share of a mode that is scattered mostly that way can be far off.", "It would be 108% higher without four-phonon scattering, the same with one isotope of each element, and 1% lower by relaxation times, which treat every collision as resisting the flow. The rise without four-phonon scattering is more than those collisions' share suggests, partly since it rests on modes with little other scattering, which are sampled coarsely. Tunnelling between modes gives 9% of it, or 0.12 W/(m K), which is left out of the shares of the heat above. Our own correction for the longest sound waves, which phono3py's mesh samples poorly, gives 5% of the conductivity. In grains of 100 nm, whose walls scatter every phonon, it is 1.15 W/(m K), or 86% as much. That includes 0.12 W/(m K) of tunnelling, which was calculated again with the walls' scattering added to the modes' widths. Of the heat in those grains, tunnelling aside, half is carried below 70 cm⁻¹ and nine tenths below 240, and the lowest three branches carry 47%. With tunnelling, the conductivity within such a grain is 1.43 W/(m K) along a, 1.26 along b and 0.76 along c. Tunnelling isn't calculated again for the mean values without four-phonon scattering and with one isotope of each element, but is held at 0.12 W/(m K).", "By the fitted force constants, the lowest optical mode at Γ is 29 cm⁻¹, moving the atoms mostly along b, with 73% of its kinetic energy on Te and 22% on La; and the lowest mode of the waves that double the cell, at the zone-boundary point q = (0, 0, 1), is 13 cm⁻¹, moving the atoms mostly along b, with 82% of its kinetic energy on La and 18% on S. Under 40 cm⁻¹ the fit can be off by tens of cm⁻¹, and can hide a weak instability. A mode can be low because its atoms are heavy, so these shares needn't show which atom is held most loosely.", "At 600 K its phonons are strongly damped. Heat then also shifts their frequencies, which is left out, and can change the value by a third or more.", "A separate calculation of its harmonic spectrum, by frozen waves, found no imaginary mode at its own wavevectors.", "The remaining notes are on the crystal's structure and ground state.", "The crystal lies 106 meV per atom above another structure of this formula, one built by analogy with a form of Nd₂TeS₂, in space group P-3m1."]}, "run_times": {"this_property": ["Drawing of randomly displaced supercells: 1 s on 4 vCPUs (Intel Xeon).", "r²SCAN+rVV10 single point, 68 runs: from 8 s (30 atoms, 6 k-points) to 50 s (30 atoms, 3×3×3 k-mesh) on 16 vCPUs (Intel Xeon), summing to 19 min.", "r²SCAN+rVV10 single point, 74 runs: from 19 s (20 atoms, 6 k-points) to 48 s (25 atoms, 8 k-points) on 4 vCPUs (Intel Xeon), summing to 40 min.", "r²SCAN DFPT permittivity and Born charges with their ground state (5 atoms, 80 k-points, further k-points of its own for the field's response): 64 s on 4 vCPUs (Intel Xeon).", "phono3py and FourPhonon, phonon Boltzmann transport with three-phonon scattering and randomly sampled four-phonon processes, after a fit of force constants to given forces (5 atoms, 2,550 three-phonon q-points): 6.3 min on 16 vCPUs (AMD EPYC).", "Together these used 9.5 vCPU-hours."]}}